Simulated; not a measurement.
{"material": "amorphous Sn₄₂Si₂₄Zr₂₀In₁₄ oxide", "family": "amorphous oxide semiconductors", "design": {"base": "Sn", "second": "Zr", "second_percent": 20, "third": "In", "third_percent": 14, "fourth": "Si", "fourth_percent": 24}, "nominal_atomic_percent": {"In": 4.78, "O": 65.87, "Si": 8.19, "Sn": 14.33, "Zr": 6.83}, "method": "One cell of this glass, which learned potentials quenched from the melt and DFT then relaxed. One cell's values scatter about the glass's. Springs kept the hot anions from pairing. So fast a quench leaves more disorder than a real glass has, and the composition may really crystallise or unmix. VASP then calculated the cells in r²SCAN+rVV10 at one k-point, without spin. A cell counts as relaxed if no force is over 0.15 eV/Å. A learned potential proposes how the ions follow a strain or a field, and directions in which it slides are pinned. That can leave one cell's modulus a fifth too high. The moduli are Voigt's averages, an upper bound. Neighbours are counted within 1.32 times the cation's usual distance to its three nearest anions, and their means are over the cations. The mean bond length averages each kind of bond's median. The formation energy is from the elements' crystals and molecules, whose runs had their own cutoff and k-meshes, with no correction. The electrons' responses are plain r²SCAN's. The spectrum is of independent electrons on a finer mesh, with the empty bands raised by HSE06's shift. Tauc's line is fitted where α is 30,000 to 200,000 per cm, and no gap is given where it ends well below the cells' lowest transitions. The index is at 633 nm, from ε∞ in a finite field, with that spectrum's dispersion.", "check_against_measurements": {"summary": "Against measurements on dense films and bulk glasses of oxides and oxynitrides, this method's mean error, and its root-mean-square error in a change, were: density 1% low and 5% (45 cases); Young's modulus 18% low and 21% (29 cases); index 1% high and 3% (34 cases); dielectric constant κ 3% low and 37% (76 cases); Tauc gap 13% low and 23% (31 cases, and 1 with no value). Over amorphous materials of all sorts, they were 1% high and 2% for 50 bond lengths, and 1% high and 13% for 53 coordination numbers. No formation energy or thermal conductivity was compared.", "properties": {"density": {"bar": "met", "least_change_taken_as_resolved": "12%"}, "Young's modulus": {"bar": "missed, with an error in a change of 21% (23% among films), against a bar of 11% and 64% for predicting no change", "least_change_taken_as_resolved": "26%"}, "refractive index": {"bar": "missed, with an error in a change of 4.1% among films, against a bar of 3.5% and 19% for predicting no change", "least_change_taken_as_resolved": "7%"}, "dielectric constant κ": {"bar": "missed, with an error in a change of 37% (45% among films), against a bar of 15% and 90% for predicting no change", "least_change_taken_as_resolved": "57%"}, "mean bond length": {"bar": "missed, with an error in a change of 2.7% among films, against a bar of 2% and 22% for predicting no change", "least_change_taken_as_resolved": "4%"}, "mean coordination number": {"bar": "missed, with an error in a change of 13% (15% among films), against a bar of 10% and 69% for predicting no change", "least_change_taken_as_resolved": "17%"}}}, "atoms_in_the_cell": {"In": 6, "O": 65, "Si": 8, "Sn": 14, "Zr": 6}, "density_g_per_cm3": 5.662, "youngs_modulus_gpa": 98.615, "mean_coordination": 5.676, "mean_bond_length_angstrom": 2.029, "formation_energy_ev_per_atom": -2.37, "static_dielectric_constant": 15.221, "refractive_index": 1.982, "bulk_modulus_gpa": 96.028, "shear_modulus_gpa": 37.105, "electronic_dielectric_constant": 3.795, "hse06_gap_between_levels_at_gamma_ev": 3.514, "failures": [], "structure_from_the_learned_potential": {"cubic_cell_side_angstrom": 10.688, "positions_angstrom": {"In": [[2.046, 7.933, 10.271], [9.754, 10.188, 1.595], [9.903, 7.147, 1.039], [7.214, 9.228, 9.822], [6.597, 0.809, 3.003], [6.466, 9.436, 6.599]], "O": [[7.816, 0.999, 9.895], [0.459, 1.588, 4.331], [5.623, 9.402, 0.684], [7.854, 9.868, 2.783], [1.377, 5.413, 4.891], [3.902, 6.955, 10.254], [2.389, 3.829, 6.916], [4.711, 3.794, 5.559], [4.567, 0.305, 3.016], [8.453, 5.037, 2.912], [5.113, 9.04, 4.881], [5.364, 9.061, 8.662], [5.896, 5.183, 8.361], [0.694, 8.757, 1.217], [10.496, 10.631, 6.158], [2.463, 5.1, 0.943], [0.025, 7.665, 5.385], [0.435, 6.77, 10.054], [6.034, 3.054, 9.865], [9.979, 3.916, 4.598], [6.51, 7.15, 10.043], [6.462, 7.53, 2.846], [0.382, 5.982, 7.419], [2.556, 7.684, 4.501], [8.716, 3.751, 8.819], [0.851, 3.857, 9.772], [5.994, 1.278, 1.119], [4.308, 1.068, 9.777], [0.73, 6.589, 2.682], [3.477, 8.486, 1.875], [8.993, 5.523, 0.105], [3.061, 1.775, 5.628], [4.641, 2.502, 7.704], [7.285, 3.562, 5.672], [7.897, 8.657, 5.134], [8.356, 1.889, 3.521], [0.356, 3.855, 2.112], [5.91, 1.393, 4.95], [1.989, 0.136, 7.633], [2.341, 3.299, 3.65], [3.752, 6.478, 6.505], [4.171, 5.961, 3.094], [0.331, 8.677, 7.72], [2.88, 8.132, 8.12], [0.009, 9.799, 3.563], [9.061, 7.536, 3.032], [6.27, 7.304, 6.938], [8.115, 9.185, 7.873], [2.801, 9.848, 10.269], [4.722, 10.631, 6.833], [7.842, 3.204, 0.794], [10.383, 2.663, 6.832], [5.966, 5.477, 1.082], [8.829, 8.868, 0.337], [8.728, 6.112, 5.714], [2.141, 10.123, 4.79], [10.346, 0.349, 8.846], [2.44, 2.427, 0.739], [6.016, 3.394, 3.302], [10.191, 1.485, 1.544], [8.052, 1.252, 6.935], [8.488, 6.234, 8.248], [6.143, 5.91, 4.862], [3.523, 3.79, 9.635], [2.14, 0.153, 2.164]], "Si": [[5.944, 3.027, 4.873], [4.546, 2.61, 9.295], [6.943, 2.039, 0.104], [3.682, 2.978, 6.514], [7.772, 8.413, 3.521], [2.223, 3.84, 10.638], [0.48, 10.304, 7.666], [0.626, 0.014, 4.765]], "Sn": [[10.246, 5.214, 9.096], [4.506, 7.133, 4.751], [9.134, 1.832, 8.493], [2.229, 5.186, 2.9], [4.04, 0.16, 4.96], [3.656, 10.189, 8.485], [9.192, 3.256, 2.269], [1.351, 2.021, 2.317], [3.94, 10.534, 1.122], [1.106, 3.429, 5.452], [5.165, 7.45, 1.042], [1.75, 8.75, 2.959], [6.443, 5.321, 2.984], [10.055, 6.039, 4.211]], "Zr": [[1.705, 7.146, 6.515], [9.267, 7.75, 6.935], [4.782, 7.036, 8.361], [8.917, 2.234, 5.475], [7.156, 5.159, 10.038], [7.089, 5.473, 6.704]]}}, "structure_relaxed_by_dft": {"cubic_cell_side_angstrom": 10.688, "positions_angstrom": {"In": [[2.032, 7.93, 10.247], [9.753, 10.189, 1.59], [9.895, 7.141, 1.045], [7.209, 9.229, 9.827], [6.598, 0.815, 2.995], [6.475, 9.452, 6.597]], "O": [[7.814, 1.003, 9.901], [0.451, 1.583, 4.336], [5.622, 9.406, 0.691], [7.859, 9.879, 2.78], [1.374, 5.404, 4.886], [3.903, 6.966, 10.247], [2.387, 3.83, 6.909], [4.721, 3.8, 5.559], [4.568, 0.317, 3.019], [8.451, 5.042, 2.916], [5.105, 9.031, 4.876], [5.368, 9.061, 8.655], [5.895, 5.186, 8.355], [0.696, 8.757, 1.207], [10.5, 10.62, 6.164], [2.47, 5.102, 0.937], [0.023, 7.668, 5.391], [0.423, 6.759, 10.06], [6.032, 3.061, 9.857], [9.971, 3.915, 4.604], [6.512, 7.155, 10.046], [6.47, 7.538, 2.841], [0.381, 5.965, 7.426], [2.552, 7.68, 4.509], [8.712, 3.745, 8.818], [0.844, 3.853, 9.769], [5.978, 1.29, 1.117], [4.307, 1.071, 9.77], [0.731, 6.6, 2.686], [3.487, 8.488, 1.896], [8.996, 5.5, 0.123], [3.063, 1.778, 5.612], [4.645, 2.504, 7.695], [7.301, 3.56, 5.666], [7.899, 8.681, 5.137], [8.353, 1.9, 3.511], [0.361, 3.867, 2.11], [5.92, 1.393, 4.955], [1.996, 0.132, 7.636], [2.343, 3.29, 3.64], [3.758, 6.469, 6.503], [4.163, 5.953, 3.096], [0.327, 8.673, 7.74], [2.876, 8.129, 8.113], [0.008, 9.799, 3.556], [9.062, 7.539, 3.045], [6.291, 7.312, 6.941], [8.122, 9.193, 7.884], [2.819, 9.834, 10.273], [4.718, 10.634, 6.829], [7.831, 3.214, 0.8], [10.39, 2.646, 6.833], [5.964, 5.49, 1.08], [8.822, 8.861, 0.346], [8.729, 6.119, 5.729], [2.142, 10.119, 4.794], [10.357, 0.36, 8.855], [2.436, 2.427, 0.736], [6.019, 3.398, 3.3], [10.19, 1.49, 1.537], [8.039, 1.244, 6.934], [8.485, 6.235, 8.27], [6.145, 5.912, 4.862], [3.518, 3.793, 9.625], [2.147, 0.153, 2.17]], "Si": [[5.954, 3.026, 4.872], [4.545, 2.613, 9.286], [6.936, 2.048, 0.103], [3.682, 2.979, 6.506], [7.771, 8.424, 3.522], [2.221, 3.839, 10.63], [0.484, 10.302, 7.674], [0.626, 0.007, 4.765]], "Sn": [[10.238, 5.209, 9.101], [4.502, 7.128, 4.751], [9.128, 1.827, 8.49], [2.221, 5.181, 2.896], [4.039, 0.152, 4.957], [3.664, 10.187, 8.485], [9.195, 3.268, 2.263], [1.35, 2.015, 2.313], [3.943, 10.542, 1.126], [1.108, 3.421, 5.443], [5.157, 7.459, 1.047], [1.743, 8.73, 2.956], [6.446, 5.325, 2.98], [10.05, 6.041, 4.22]], "Zr": [[1.704, 7.135, 6.516], [9.259, 7.753, 6.958], [4.789, 7.035, 8.353], [8.928, 2.209, 5.463], [7.158, 5.163, 10.04], [7.086, 5.458, 6.696]]}}, "run_times": ["melt and quench on the learned potential PET-MAD-S 1.6 (with VASP's single points, to correct its pressure), 6 runs (97 to 99 atoms): 2,174 to 6,059 s each on 16 vCPUs (AMD EPYC, Intel Xeon).", "r²SCAN+rVV10 relaxation in VASP, 6 runs (97 to 99 atoms): 380 to 1,095 s each on 16 vCPUs (AMD EPYC, Intel Xeon).", "r²SCAN response to a field in VASP, 4 runs (97 to 99 atoms): 1,955 to 5,400 s each on 16 vCPUs (AMD EPYC).", "r²SCAN+rVV10 force constants in VASP, 4 runs (97 to 99 atoms): 862 to 1,157 s each on 16 vCPUs (AMD EPYC, Intel Xeon).", "r²SCAN+rVV10 elastic constants in VASP, 6 runs (97 to 99 atoms): 1,174 to 1,887 s each on 16 vCPUs (AMD EPYC, Intel Xeon).", "HSE06 levels in VASP, 4 runs (97 to 99 atoms): 191 to 296 s each on 16 vCPUs (AMD EPYC).", "r²SCAN optical spectrum in VASP, 4 runs (97 to 99 atoms): 1,433 to 4,493 s each on 16 vCPUs (AMD EPYC, Intel Xeon)."]}